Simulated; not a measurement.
{"formula": "Ba2MgBiSb", "space_group": "Cmc2_1", "property": "Bader charges", "method": {"name": "r²SCAN+rVV10, with Bader's analysis of the density", "program": "our DFT code", "known_error": "In our tests on over 100 crystals, our DFT code's and VASP's mean charges of an element differed by 0.01 e in the median, and by about 0.3 e at most, in perchlorates, where our DFT code's match a calculation with all the electrons."}, "notes": ["Sites are numbered by element in the order of the structure's list, and are given only where an element's atoms differ by 0.05 e or more.", "A Bader charge is not an oxidation state: in a salt it's usually smaller, and in an alloy it also counts how the atoms share the space.", "Our own script averages the atoms' charges, and gives any maximum of the density on a bond between two like atoms of a non-metal or metalloid to those atoms.", "The values leave out spin–orbit coupling.", "The remaining notes are on the crystal's structure and ground state.", "The ground state's two gaps alone don't show whether spin–orbit coupling has inverted the bands.", "Without spin–orbit coupling, the gap in r²SCAN+rVV10 of a compound of Pb, Bi or Po can be far wider than the real one, as it is in PbTe and Bi₂Te₃.", "With spin–orbit coupling a gap in r²SCAN+rVV10 is usually too narrow, unless the bands are inverted, so it needn't be nearer the real one than the gap without."], "values": {"mean_charges_e": {"Ba": 1.28, "Mg": 1.46, "Bi": -2.01, "Sb": -2.01}, "charges_of_unlike_sites_e": {"Ba1": 1.24, "Ba2": 1.32}, "mean_basin_volumes_Å3": {"Ba": 31.5, "Mg": 9.2, "Bi": 65.9, "Sb": 55.9}}, "structure": {"cell": {"a": 4.957, "b": 18.597, "c": 8.423}, "sites": [["Ba", "4a", 0, 0.033, 0], ["Ba", "4a", 0, 0.2022, 0.3171], ["Mg", "4a", 0, 0.4085, 0.145], ["Bi", "4a", 0, 0.1693, 0.7258], ["Sb", "4a", 0, 0.44, 0.7946]], "relaxed_in": "r²SCAN+rVV10", "starting_structure": "a calculated one from the Open Quantum Materials Database"}, "ground_state": {"method": "r²SCAN+rVV10", "program": "our DFT code", "energy_above_hull_meV_per_atom": 5, "magnetic_order": "none"}, "run_times": {"this_property": ["Our DFT code, r²SCAN+rVV10 single point with Bader charges (10 atoms, 144 k-points): 50 s on 4 vCPUs (AMD EPYC)."]}}